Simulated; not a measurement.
{"formula": "PdIn6Ga2O8", "space_group": "Fm-3m", "property": "relaxed structure and formation energy", "method": {"name": "r²SCAN", "program": "dft", "known_error": "On oxides and halides in our tests, it missed measured formation enthalpies by 0.07 eV per atom and volumes by 1% on average. Its competing phases and elements may have used any of our builds. Put on one zero, their energies agreed within 0.13 meV per atom in nine of ten, but about one magnetic run in fifty ended in another state."}, "notes": ["A learned potential took the relaxation's first steps, and DFT finished it. No distortion of lower symmetry was looked for, except any that an order of spins or orbitals brings, so the crystal may be unstable against one.", "The hull is built from a list of measured and predicted phases of these elements, in the same method. Most of those were relaxed by a learned potential and then loosely by DFT, which in a few left the potential's cell as it was.", "In our tests the cohesive energies of 22 transition metals missed by 0.4 eV per atom on average, and a compound carries its elements' errors in proportion.", "Our list of phases has no other structure of this formula, so none was compared.", "The gap of an oxide of Zn, Cd, In or tetravalent Sn in r²SCAN is often half the real one."], "values": {"formation_energy_eV_per_atom": -1.632, "energy_above_hull_meV_per_atom": 0, "cohesive_energy_eV_per_atom": 4.39, "band_gap_eV": 1.3, "gap_is_direct": false, "least_direct_gap_eV": 1.32, "density_g_per_cm3": 7.04, "volume_Å3_per_atom": 14.75, "magnetic_order": "none", "dimensions_of_bonding": 3, "is_polar": false, "nearest_neighbours_Å": {"Ga–O": 1.89, "In–O": 2.27, "Pd–In": 2.53}, "neighbours": {"Pd": "6 In at 2.53 Å [octahedron]", "In": "4 O at 2.27 Å and 1 Pd at 2.53 Å [InO₄, all to one side, with angles of 77 and 124°]", "Ga": "4 O at 1.89 Å [GaO₄ tetrahedron]", "O": "1 Ga at 1.89 Å and 3 In at 2.27 Å"}, "shortest_distances_of_other_pairs_Å": {"In–In": 3.5, "In–Ga": 3.54}, "lowest_mixture_of_other_formulas": [{"formula": "InGaO3", "space_group": "P6_3/mmc", "share_of_atoms": 0.588, "formation_energy_eV_per_atom": -1.971, "structure_is_from": "the Materials Project"}, {"formula": "Pd3In7", "space_group": "Im-3m", "share_of_atoms": 0.196, "formation_energy_eV_per_atom": -0.458, "structure_is_from": "the Materials Project"}, {"formula": "InO", "space_group": "I4/mmm", "share_of_atoms": 0.118, "formation_energy_eV_per_atom": -1.547, "structure_is_from": "Alexandria"}, {"formula": "In2O3", "space_group": "Ia-3", "share_of_atoms": 0.098, "formation_energy_eV_per_atom": -1.851, "structure_is_from": "the Materials Project"}], "energy_above_that_mixture_meV_per_atom": -20}, "structure": {"cell": {"a": 10.011}, "sites": [["Pd", "4a", 0, 0, 0], ["In", "24e", 0.2525, 0, 0], ["Ga", "8c", 0.25, 0.25, 0.25], ["O", "32f", 0.3587, 0.3587, 0.3587]], "relaxed_in": "r²SCAN", "before_relaxation": {"source": "a guess, made by putting other elements into another crystal's structure, and relaxing or resizing it with learned potentials", "space_group": "Fm-3m", "cell": {"a": 10.031}, "sites": [["Pd", "4a", 0, 0, 0], ["In", "24e", 0.2534, 0, 0], ["Ga", "8c", 0.25, 0.25, 0.25], ["O", "32f", 0.3585, 0.3585, 0.3585]]}}, "notes_on_the_results": {"notes": ["Through its 4 O, In shares edges with 4 In, and corners with 4 Ga. Through its 4 O, Ga shares corners with 12 In. That count leaves out Pd.", "The formation energy is relative to fcc Pd (ferromagnetic in r²SCAN, unlike the real metal; the moments lower that metal by about 10 meV per Pd atom), tetragonal In, α-Ga and O₂ molecules.", "The relaxed crystal is itself among the listed phases, one built by analogy with a form of PtIn₆Ga₂O₈.", "No moments survive from a start with parallel spins.", "The band gap is indirect, from L to Γ. The least direct gap lies at Γ."]}, "run_times": {"relaxation_and_ground_state": ["The learned potential PET-MAD, first guess at the structure, which DFT may not use (17 atoms): 13 s on 4 vCPUs (AMD EPYC).", "r²SCAN single point, 2 runs (17 atoms): 13 s (4×4×4 k-mesh, spin-polarised) and 13 s (6×6×6 k-mesh) on 4 vCPUs (AMD EPYC).", "r²SCAN relaxation (17 atoms, 4×4×4 k-mesh, 5 steps): 12 s on 4 vCPUs (AMD EPYC).", "r²SCAN single point with band energies, 2 runs (17 atoms, 4×4×4 k-mesh): 7 s (bands at 5 k-points) and 12 s (bands at 20 k-points) on 4 vCPUs (AMD EPYC).", "Together these used 4.7 vCPU-minutes."]}}